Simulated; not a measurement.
{"material": "amorphous Si₅₆Mg₃₂Al₁₂ oxide", "nominal_atomic_percent": {"Al": 4.58, "Mg": 12.21, "O": 61.83, "Si": 21.37}, "how_its_cells_were_made": "The learned potential PET-MAD-S 1.6 cooled 6 melts of about 98 atoms (starting temperature 3600 to 4300 K) at 79 to 95 K/ps, with its pressure corrected to DFT's, to 45% of their starting temperature, and then to 300 K in a few ps. VASP, in r²SCAN+rVV10 without spin, then relaxed each glass's atoms and volume at 0 K. Springs kept the hot anions from pairing. So fast a quench leaves more disorder than a real glass has, and the composition may really crystallise or unmix.", "cell": "Number 3 of 6. One cell's values scatter about the glass's.", "atoms_in_the_cell": {"Al": 6, "Mg": 12, "O": 63, "Si": 21}, "structure": {"method": "A learned potential's quench, last relaxed in r²SCAN+rVV10 by our DFT code.", "cubic_cell_side_angstrom": 10.934, "positions_angstrom": {"Al": [[2.73, 2.74, 3.54], [6.65, 8.94, 4.49], [3.48, 10.7, 10.21], [9.65, 8.64, 4.35], [1.42, 8.45, 6.27], [9.85, 1.71, 7.14]], "Mg": [[4.64, 1.28, 1.52], [7.38, 3.26, 5.28], [10.35, 1.34, 10.69], [3.38, 6.62, 3.96], [7.52, 7.31, 8.03], [6.61, 9.64, 10.47], [1.52, 0.56, 1.54], [8.52, 9.78, 7.12], [7.06, 1.99, 0.02], [6.76, 4.45, 2.61], [6.53, 4.53, 8.27], [5.84, 7.28, 2.09]], "O": [[5.75, 0.71, 7.66], [3.29, 3.91, 0.38], [6.54, 6.14, 6.88], [10.43, 4.99, 2.79], [6.82, 9.05, 2.75], [3.5, 10.11, 0.93], [3.01, 8.11, 5.42], [5.26, 9.89, 4.87], [10.79, 10.66, 0.76], [9.35, 8.08, 7.91], [7.3, 5.86, 1.31], [6.7, 9.15, 7.83], [10.67, 0.89, 8.58], [0.62, 0.33, 3.42], [4.46, 5.44, 5.32], [5.43, 5.18, 10.47], [1.19, 2.09, 0.26], [0.99, 9.75, 7.32], [5.77, 3.52, 6.55], [8.81, 2.08, 0.96], [8.26, 0.38, 2.93], [4.03, 9.74, 7.1], [10.39, 0.99, 5.67], [3.92, 7.81, 2.41], [8.23, 9.21, 5.24], [8.29, 0.85, 7.32], [0.43, 9.04, 4.86], [0.49, 6.9, 9.38], [2.28, 3.23, 9.1], [1.44, 2.46, 4.68], [4.88, 9.96, 9.49], [2.66, 10.49, 4.84], [7.56, 2.8, 3.33], [1.77, 9.25, 2.56], [7.52, 5.98, 9.4], [5.94, 7.33, 4.46], [5.7, 3.03, 1.1], [2.17, 7.99, 0.29], [3.03, 3.7, 6.7], [9.82, 9.11, 2.74], [10.43, 8.02, 0.48], [10.82, 4.8, 5.37], [1.0, 5.8, 0.81], [2.16, 4.17, 2.69], [1.26, 6.37, 3.6], [9.84, 5.49, 7.8], [2.06, 1.24, 7.4], [10.07, 2.3, 3.32], [3.0, 1.47, 2.43], [1.91, 10.63, 9.57], [7.07, 2.76, 8.99], [3.74, 1.48, 10.57], [8.34, 9.69, 0.75], [6.26, 0.19, 1.16], [9.59, 6.94, 4.54], [6.19, 7.77, 0.04], [7.41, 0.38, 9.72], [4.88, 5.28, 2.17], [4.22, 2.99, 4.43], [6.99, 4.99, 4.5], [0.37, 3.22, 7.35], [8.98, 3.28, 6.59], [0.7, 7.03, 6.83]], "Si": [[0.15, 1.6, 4.36], [1.41, 9.98, 3.94], [10.23, 4.33, 6.76], [2.57, 2.66, 10.58], [8.68, 1.94, 2.59], [3.84, 9.56, 5.49], [4.76, 4.38, 0.83], [6.07, 5.98, 5.35], [5.36, 10.09, 7.94], [1.05, 5.21, 2.31], [10.66, 5.85, 4.17], [6.72, 6.23, 10.78], [1.99, 2.85, 7.57], [7.41, 10.34, 1.97], [9.93, 9.38, 1.18], [2.93, 8.71, 1.53], [4.37, 3.81, 5.78], [1.18, 0.11, 8.21], [0.78, 7.19, 10.93], [7.11, 1.25, 8.4], [10.55, 6.97, 8.01]]}}, "density": {"method": "The volume that VASP's r²SCAN+rVV10 gave after the learned potential's quench.", "known_error": "It was 4% from the measured density (root mean square) in 45 oxide glasses and dense films.", "g_per_cm3": 2.61}, "thermal_conductivity": {"method": "Calculated by the harmonic theory of Allen and Feldman, in r²SCAN+rVV10 without spin, by our plane-wave PAW DFT code. That relaxed the cell's atoms again at its volume, to 0.003 eV/Å, and found its force constants by perturbation theory, at 500 eV and Γ. They were interpolated to 4×4×4 wavevectors, with the long-ranged forces of the Born charges. A mode's diffusivity sums its couplings to the others by the heat flux, and we gave that sum's delta function a Gaussian's standard deviation of 1.4 meV, which is four spacings of the lower half of the modes. The modes have Bose–Einstein statistics, and the structure is frozen at every temperature. Anharmonicity, the long free paths of sound waves, any electrons' heat and a film's interfaces are left out.", "known_error": "It usually reads low, and it failed its check on films. For about 55 bulk oxide glasses at room temperature, it gave a median 0.8 of the measured value, and 0.65 to 1.1 for eight in ten. About a quarter of those were measured as diffusivities, which we multiplied by our own heat capacities. For 19 oxide and nitride films the median was 0.8 too, but that range was 0.5 to 1.6, and it predicted the changes between one laboratory's films no better than assuming none. In–Zn and In–Ga–Zn oxides read 0.45 to 0.75, and no oxide of Hf or Zr could be checked. Other temperatures are nearly unchecked, and the cold values can be much lower still, as Si₃N₄'s was at 100 K.", "at_300_k_w_per_m_k": 1.02, "along_x_y_and_z_at_300_k_w_per_m_k": [0.97, 0.985, 1.1], "by_temperature_w_per_m_k": {"100 K": 0.481, "150 K": 0.695, "200 K": 0.842, "250 K": 0.944, "300 K": 1.02, "400 K": 1.11, "500 K": 1.17, "600 K": 1.21}}, "dielectric_response": {"method": "Perturbation theory in r²SCAN+rVV10 by our DFT code, on a shifted 2×2×2 mesh, with the ions' part from the harmonic modes at Γ. One soft mode can dominate that part in a cell.", "known_error": "These weren't themselves checked against measurements. In 356 oxide cells both constants were a median 2% above those of a method in VASP, whose static constant erred by about 25% against measured oxides. That one was 1.6 to 1.8 times too high for five of nine films with much La or Zr, and only 0.4 to 0.6 of the four highest measured constants, those of Nb₂O₅, SrTa₂O₆, LaLuO₃ and a bismuth borate.", "electronic_dielectric_constant": 2.43, "static_dielectric_constant": 6.57, "mean_born_charges_e": {"Al": 2.66, "Mg": 2.04, "O": -1.67, "Si": 3.08}}, "run_times": ["r²SCAN+rVV10 relaxation, perturbation theory with a field and Allen–Feldman sums in our DFT code (102 atoms): 419 s on 16 vCPUs (AMD EPYC)."]}